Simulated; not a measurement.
{"material": "amorphous Sc₂Si₂O₇ on GaAs", "family": "amorphous insulators on silicon, germanium and other cubic channels", "design": {"channel": "GaAs", "host": "Si", "guest": "Sc", "share": 0.5, "nitrogen": 0}, "what": "one periodic stack of amorphous Sc₂Si₂O₇ and GaAs(001), with two interfaces", "formula": "Ga48Sc26As40O103Si26", "method": "A stack is periodic, with two abrupt interfaces on GaAs(001), and has no native oxide, interlayer, hydrogen or fixed charge. Both of the channel's faces end in Ga. The insulator has just enough extra anions to take the electrons of the faces' cut bonds. The insulator was melted and quenched between the faces by the learned potential PET-MAD, with every mass set to 25 u, under restraints that keep the channel whole, its back bonds free of anions, the anions apart and the film unpolarised. Then r²SCAN relaxed it for up to about eight steps at one k-point, with the channel's inner planes held, and lined up the two sides by the potentials at their atoms. The insulator's edges are medians over 6 cells of the glass alone, which PET-MAD quenched and r²SCAN relaxed. They are from PBE0 with 1/ε∞ of exact exchange, in one snapshot of PET-MAD's zero-point and 300 K vibrations. The channel's edges are HSE06's at r²SCAN's lattice, with the valence edge raised as spin–orbit coupling raises r²SCAN's. The code is our DFT code, but for the channel's lattice and spin–orbit shift and the glass's ε∞, which are VASP's.", "check_against_measurements": {"summary": "This method failed its check, against internal photoemission from one group on 12 channels and photoemission from seven groups on silicon. Between channels, a change in the insulator's conduction edge over the channel's valence edge was 0.68 eV off (root mean square), where 0.5 was allowed and predicting no change gives 0.70. A change of insulator was 0.69 eV off for electrons, against 0.64, and 0.87 for holes, against 0.92. Without silica, both were about twice as far off as predicting no change. Against internal photoemission, the conduction edges of insulators other than silica lay 0.5 eV too low on silicon, on average, and 0.5 eV too high on germanium. Barriers for holes were 0.7 eV too high on average, and Al₂O₃'s and HfO₂'s on silicon 0.9 to 2.3 eV too high. Nine of the alloy channels weren't compared, SiGe among them. The channel's gap, which the barrier for electrons subtracts, is unchecked, as are the density, the permittivity and the bonds.", "properties": {}}, "caveats": ["The potential feels no long-range field, and it sets where the ions near the interface end up, and so the interface's dipole. Melting eight pairs again in r²SCAN moved their mean barriers by up to 0.7 eV, and the standard errors leave that out.", "A stack has a gap if r²SCAN gives it over 0.3 eV at its one k-point. The others are averaged in, and the mean is unsound if they are the majority.", "By our own rule, a cell is partly crystallised if its cations' strongest Bragg peak is over half a perfect crystal's. Glassy ones have 0.15 to 0.4 of it, and some lie between.", "The hybrid's gaps of these glasses can miss those of real films by about 2 eV either way. Silica's is 9.9 eV against a measured 8.9 (Afanas'ev and Stesmans, 2000)."], "this_stack": {"electron_barrier_ev": 2.063, "hole_barrier_ev": 4.165, "r2scan_gap_at_one_k_point_ev": 1.749}, "mean_of_all_stacks": {"electron_barrier_ev": 2.485, "hole_barrier_ev": 3.744, "percent_with_a_gap": 100.0}, "partly_crystallised": false, "strongest_bragg_peak_of_the_cations": 0.216, "mean_atom_of_the_channel_faces": {"bonds_to_insulator_anions": 1.938, "bonds_to_insulator_cations": 0.0, "bonds_along_the_face": 0.0, "share_with_under_four_bonds": 0.062}, "largest_force_left_ev_angstrom": 0.124, "quench_ps": 13.8, "structure_from_learned_potential": {"lattice_angstrom": [[11.336, 0.0, 0.0], [0.0, 11.336, 0.0], [0.0, 0.0, 32.752]], "sites_fractional": [["Ga", 0.9772, 0.0273, 0.4378], ["Ga", 0.2922, 0.2801, 0.4327], ["Ga", 0.9833, 0.4803, 0.4298], ["Ga", 0.2891, 0.7927, 0.432], ["Ga", 0.5067, 0.9957, 0.4257], ["Ga", 0.7062, 0.1937, 0.4383], ["Ga", 0.4992, 0.5062, 0.4248], ["Ga", 0.7154, 0.696, 0.4388], ["As", 0.13, 0.3697, 0.3912], ["As", 0.3808, 0.1308, 0.3867], ["As", 0.1203, 0.8915, 0.3967], ["As", 0.3735, 0.6398, 0.386], ["As", 0.6258, 0.362, 0.3925], ["As", 0.8598, 0.1278, 0.3881], ["As", 0.635, 0.8607, 0.3912], ["As", 0.8653, 0.6166, 0.3902], ["Ga", 0.9984, 0.2506, 0.3468], ["Ga", 0.2464, 0.0025, 0.3477], ["Ga", 0.0001, 0.7525, 0.3499], ["Ga", 0.2473, 0.5032, 0.3468], ["Ga", 0.5039, 0.2522, 0.3447], ["Ga", 0.7471, 0.9939, 0.346], ["Ga", 0.5044, 0.7546, 0.3448], ["Ga", 0.747, 0.4923, 0.3467], ["As", 0.125, 0.125, 0.3029], ["As", 0.375, 0.375, 0.3029], ["As", 0.125, 0.625, 0.3029], ["As", 0.375, 0.875, 0.3029], ["As", 0.625, 0.125, 0.3029], ["As", 0.875, 0.375, 0.3029], ["As", 0.625, 0.625, 0.3029], ["As", 0.875, 0.875, 0.3029], ["Ga", 0.0, 0.0, 0.2596], ["Ga", 0.25, 0.25, 0.2596], ["Ga", 0.0, 0.5, 0.2596], ["Ga", 0.25, 0.75, 0.2596], ["Ga", 0.5, 0.0, 0.2596], ["Ga", 0.75, 0.25, 0.2596], ["Ga", 0.5, 0.5, 0.2596], ["Ga", 0.75, 0.75, 0.2596], ["As", 0.125, 0.375, 0.2163], ["As", 0.375, 0.125, 0.2163], ["As", 0.125, 0.875, 0.2163], ["As", 0.375, 0.625, 0.2163], ["As", 0.625, 0.375, 0.2163], ["As", 0.875, 0.125, 0.2163], ["As", 0.625, 0.875, 0.2163], ["As", 0.875, 0.625, 0.2163], ["Ga", 0.0, 0.25, 0.1731], ["Ga", 0.25, 0.0, 0.1731], ["Ga", 0.0, 0.75, 0.1731], ["Ga", 0.25, 0.5, 0.1731], ["Ga", 0.5, 0.25, 0.1731], ["Ga", 0.75, 0.0, 0.1731], ["Ga", 0.5, 0.75, 0.1731], ["Ga", 0.75, 0.5, 0.1731], ["As", 0.125, 0.125, 0.1298], ["As", 0.375, 0.375, 0.1298], ["As", 0.125, 0.625, 0.1298], ["As", 0.375, 0.875, 0.1298], ["As", 0.625, 0.125, 0.1298], ["As", 0.875, 0.375, 0.1298], ["As", 0.625, 0.625, 0.1298], ["As", 0.875, 0.875, 0.1298], ["Ga", 0.0032, 0.997, 0.0855], ["Ga", 0.2554, 0.2473, 0.0839], ["Ga", 0.0067, 0.4914, 0.0866], ["Ga", 0.2534, 0.7517, 0.0858], ["Ga", 0.5006, 0.9952, 0.0854], ["Ga", 0.753, 0.253, 0.0862], ["Ga", 0.5018, 0.5027, 0.0841], ["Ga", 0.7557, 0.7461, 0.0878], ["As", 0.1333, 0.3782, 0.0392], ["As", 0.3778, 0.118, 0.0399], ["As", 0.1336, 0.8795, 0.041], ["As", 0.3859, 0.6411, 0.041], ["As", 0.6338, 0.377, 0.04], ["As", 0.8827, 0.1308, 0.0432], ["As", 0.636, 0.8707, 0.0455], ["As", 0.8882, 0.6243, 0.0449], ["Ga", 0.019, 0.2349, 0.9976], ["Ga", 0.2332, 0.0214, 0.9929], ["Ga", 0.0322, 0.7297, 0.0019], ["Ga", 0.2477, 0.5304, 0.9999], ["Ga", 0.5247, 0.2262, 0.9998], ["Ga", 0.7377, 0.0202, 0.0053], ["Ga", 0.5074, 0.7783, 0.9948], ["Ga", 0.7664, 0.5082, 1.0], ["O", 0.6011, 0.5134, 0.7983], ["O", 0.4326, 0.4878, 0.5293], ["O", 0.0379, 0.5752, 0.4725], ["O", 0.1003, 0.1468, 0.6992], ["Sc", 0.9137, 0.0181, 0.7893], ["Si", 0.5524, 0.2617, 0.8915], ["O", 0.6611, 0.7847, 0.6172], ["O", 0.652, 0.2615, 0.5678], ["O", 0.6923, 0.0194, 0.8686], ["O", 0.2943, 0.0089, 0.7152], ["O", 0.2559, 0.9608, 0.9422], ["O", 0.7652, 0.1319, 0.8024], ["Sc", 0.707, 0.8404, 0.8539], ["O", 0.3567, 0.9173, 0.7935], ["O", 0.4825, 0.9133, 0.9667], ["O", 0.5722, 0.6181, 0.6679], ["O", 0.6411, 0.0271, 0.6683], ["O", 0.7728, 0.888, 0.7927], ["Si", 0.2425, 0.1204, 0.6878], ["O", 0.4686, 0.0868, 0.5407], ["O", 0.5149, 0.4716, 0.7223], ["Sc", 0.2008, 0.6264, 0.9129], ["O", 0.9223, 0.3816, 0.4711], ["O", 0.1416, 0.7362, 0.7645], ["Si", 0.8761, 0.8745, 0.9344], ["O", 0.4529, 0.9529, 0.6275], ["Sc", 0.296, 0.5076, 0.4971], ["O", 0.5932, 0.6045, 0.4533], ["O", 0.1073, 0.5281, 0.7973], ["O", 0.1255, 0.0726, 0.8693], ["Sc", 0.8655, 0.6151, 0.895], ["Si", 0.5409, 0.414, 0.7679], ["O", 0.1848, 0.2809, 0.7599], ["O", 0.0987, 0.0291, 0.7803], ["Si", 0.2897, 0.8895, 0.9026], ["O", 0.6279, 0.307, 0.7578], ["Si", 0.2635, 0.5825, 0.6376], ["Si", 0.8608, 0.5675, 0.6156], ["O", 0.8884, 0.7078, 0.62], ["O", 0.2773, 0.1952, 0.4796], ["O", 0.9677, 0.2781, 0.9449], ["O", 0.8188, 0.4245, 0.7224], ["Si", 0.8837, 0.8394, 0.4979], ["O", 0.9808, 0.9599, 0.9172], ["Sc", 0.3477, 0.8803, 0.6682], ["O", 0.3168, 0.238, 0.6906], ["Si", 0.652, 0.1063, 0.8321], ["Sc", 0.1122, 0.2018, 0.9137], ["O", 0.5797, 0.7523, 0.803], ["O", 0.126, 0.6103, 0.6349], ["O", 0.0923, 0.2918, 0.8563], ["Sc", 0.5836, 0.0001, 0.9295], ["Sc", 0.0517, 0.7049, 0.5926], ["O", 0.8668, 0.9519, 0.4686], ["Si", 0.6141, 0.6542, 0.6217], ["O", 0.8877, 0.452, 0.8699], ["O", 0.8637, 0.8643, 0.546], ["O", 0.3481, 0.7569, 0.9109], ["O", 0.8085, 0.0782, 0.7239], ["Si", 0.0679, 0.2538, 0.7331], ["Sc", 0.3109, 0.3839, 0.7267], ["O", 0.5006, 0.1416, 0.9098], ["O", 0.979, 0.2792, 0.536], ["O", 0.0268, 0.8062, 0.491], ["Sc", 0.6687, 0.4611, 0.6827], ["Sc", 0.8032, 0.8688, 0.6014], ["O", 0.3851, 0.9121, 0.4552], ["O", 0.8249, 0.7982, 0.8963], ["O", 0.4935, 0.6083, 0.8761], ["O", 0.9294, 0.814, 0.7434], ["O", 0.7995, 0.7328, 0.4839], ["O", 0.7818, 0.2039, 0.4903], ["Si", 0.103, 0.6879, 0.4936], ["O", 0.0414, 0.3752, 0.7074], ["O", 0.1205, 0.1268, 0.9751], ["O", 0.4456, 0.3654, 0.8902], ["O", 0.9949, 0.6071, 0.7154], ["O", 0.4097, 0.3924, 0.7854], ["O", 0.172, 0.4, 0.5136], ["Sc", 0.0505, 0.9581, 0.6552], ["O", 0.3771, 0.9591, 0.8714], ["Si", 0.4394, 0.5076, 0.5772], ["Si", 0.7599, 0.9844, 0.691], ["O", 0.6556, 0.3229, 0.6503], ["O", 0.1636, 0.8493, 0.8801], ["Si", 0.9413, 0.4766, 0.7021], ["Sc", 0.0127, 0.462, 0.526], ["O", 0.7481, 0.666, 0.7609], ["Sc", 0.1609, 0.1797, 0.8164], ["Sc", 0.3311, 0.1026, 0.589], ["Sc", 0.1631, 0.2207, 0.5299], ["O", 0.6691, 0.0127, 0.5878], ["O", 0.1102, 0.836, 0.6984], ["O", 0.3284, 0.7091, 0.6529], ["O", 0.4872, 0.3952, 0.6027], ["Sc", 0.3913, 0.5088, 0.8428], ["O", 0.249, 0.2425, 0.5799], ["O", 0.928, 0.773, 0.9629], ["O", 0.8994, 0.4899, 0.6551], ["O", 0.0385, 0.6147, 0.8908], ["O", 0.9612, 0.2175, 0.7635], ["O", 0.7502, 0.6557, 0.8426], ["O", 0.5096, 0.1647, 0.6201], ["Sc", 0.832, 0.3584, 0.9159], ["O", 0.0149, 0.1552, 0.4721], ["O", 0.3078, 0.544, 0.5925], ["O", 0.3187, 0.6434, 0.8109], ["O", 0.8631, 0.9542, 0.6574], ["O", 0.8084, 0.5134, 0.9466], ["O", 0.5908, 0.2306, 0.8438], ["O", 0.5201, 0.6229, 0.587], ["O", 0.3193, 0.4919, 0.6708], ["Sc", 0.5105, 0.8689, 0.7667], ["Sc", 0.2087, 0.9169, 0.759], ["O", 0.7145, 0.8642, 0.7169], ["Sc", 0.0676, 0.4668, 0.8521], ["O", 0.9305, 0.531, 0.5752], ["O", 0.227, 0.0407, 0.6451], ["O", 0.9644, 0.9318, 0.8379], ["Sc", 0.3516, 0.0465, 0.4987], ["O", 0.5724, 0.8263, 0.893], ["O", 0.4493, 0.3335, 0.969], ["O", 0.3283, 0.1393, 0.8203], ["Si", 0.361, 0.3688, 0.9331], ["Si", 0.0427, 0.737, 0.7271], ["O", 0.2535, 0.2813, 0.9263], ["O", 0.1164, 0.6376, 0.5395], ["O", 0.769, 0.9512, 0.954], ["O", 0.1428, 0.6375, 0.9747], ["O", 0.3073, 0.4991, 0.9472], ["O", 0.5378, 0.6721, 0.9536], ["O", 0.0611, 0.8734, 0.6081], ["O", 0.6308, 0.1182, 0.9798], ["O", 0.2738, 0.5611, 0.7395], ["Si", 0.9201, 0.248, 0.4918], ["Si", 0.4949, 0.7133, 0.9085], ["O", 0.5895, 0.0971, 0.4622], ["O", 0.368, 0.4227, 0.4486], ["O", 0.2377, 0.6942, 0.4756], ["Sc", 0.4161, 0.6233, 0.7016], ["Sc", 0.7843, 0.2405, 0.751], ["Si", 0.5726, 0.0325, 0.6244], ["Si", 0.396, 0.0198, 0.8272], ["Si", 0.2124, 0.6101, 0.7813], ["Sc", 0.6378, 0.1221, 0.5343], ["O", 0.4283, 0.8027, 0.7189], ["O", 0.6708, 0.307, 0.913], ["O", 0.718, 0.5499, 0.6181], ["O", 0.2344, 0.0435, 0.5407], ["Si", 0.5816, 0.2902, 0.6093], ["O", 0.2381, 0.5033, 0.8719], ["Si", 0.7897, 0.8016, 0.754], ["Si", 0.0561, 0.9489, 0.8749], ["Si", 0.6694, 0.6378, 0.8031], ["O", 0.5386, 0.0251, 0.8105]]}, "structure_after_r2scan": {"lattice_angstrom": [[11.336, 0.0, 0.0], [0.0, 11.336, 0.0], [0.0, 0.0, 32.752]], "sites_fractional": [["Ga", 0.978, 0.0242, 0.4363], ["Ga", 0.292, 0.2745, 0.4322], ["Ga", 0.9811, 0.4768, 0.4303], ["Ga", 0.2862, 0.7886, 0.4327], ["Ga", 0.5052, 0.9916, 0.4261], ["Ga", 0.7041, 0.1891, 0.4386], ["Ga", 0.4996, 0.5033, 0.4253], ["Ga", 0.7139, 0.6934, 0.4396], ["As", 0.1296, 0.3685, 0.3918], ["As", 0.3811, 0.1275, 0.3865], ["As", 0.1203, 0.8889, 0.3968], ["As", 0.3725, 0.6375, 0.3868], ["As", 0.6257, 0.3592, 0.3932], ["As", 0.8586, 0.1276, 0.3878], ["As", 0.635, 0.8583, 0.3918], ["As", 0.8646, 0.6149, 0.391], ["Ga", 0.9978, 0.2504, 0.3469], ["Ga", 0.2458, 0.0004, 0.3474], ["Ga", 0.999, 0.7504, 0.35], ["Ga", 0.2467, 0.502, 0.3469], ["Ga", 0.5037, 0.2515, 0.3447], ["Ga", 0.7458, 0.9925, 0.3461], ["Ga", 0.5035, 0.7535, 0.3451], ["Ga", 0.746, 0.4911, 0.3469], ["As", 0.125, 0.125, 0.3029], ["As", 0.375, 0.375, 0.3029], ["As", 0.125, 0.625, 0.3029], ["As", 0.375, 0.875, 0.3029], ["As", 0.625, 0.125, 0.3029], ["As", 0.875, 0.375, 0.3029], ["As", 0.625, 0.625, 0.3029], ["As", 0.875, 0.875, 0.3029], ["Ga", 0.0, 0.0, 0.2596], ["Ga", 0.25, 0.25, 0.2596], ["Ga", 0.0, 0.5, 0.2596], ["Ga", 0.25, 0.75, 0.2596], ["Ga", 0.5, 0.0, 0.2596], ["Ga", 0.75, 0.25, 0.2596], ["Ga", 0.5, 0.5, 0.2596], ["Ga", 0.75, 0.75, 0.2596], ["As", 0.125, 0.375, 0.2163], ["As", 0.375, 0.125, 0.2163], ["As", 0.125, 0.875, 0.2163], ["As", 0.375, 0.625, 0.2163], ["As", 0.625, 0.375, 0.2163], ["As", 0.875, 0.125, 0.2163], ["As", 0.625, 0.875, 0.2163], ["As", 0.875, 0.625, 0.2163], ["Ga", 0.0, 0.25, 0.1731], ["Ga", 0.25, 0.0, 0.1731], ["Ga", 0.0, 0.75, 0.1731], ["Ga", 0.25, 0.5, 0.1731], ["Ga", 0.5, 0.25, 0.1731], ["Ga", 0.75, 0.0, 0.1731], ["Ga", 0.5, 0.75, 0.1731], ["Ga", 0.75, 0.5, 0.1731], ["As", 0.125, 0.125, 0.1298], ["As", 0.375, 0.375, 0.1298], ["As", 0.125, 0.625, 0.1298], ["As", 0.375, 0.875, 0.1298], ["As", 0.625, 0.125, 0.1298], ["As", 0.875, 0.375, 0.1298], ["As", 0.625, 0.625, 0.1298], ["As", 0.875, 0.875, 0.1298], ["Ga", 0.0019, 0.9977, 0.0856], ["Ga", 0.2531, 0.2475, 0.0842], ["Ga", 0.0055, 0.4915, 0.087], ["Ga", 0.2515, 0.7519, 0.0864], ["Ga", 0.4979, 0.9968, 0.0859], ["Ga", 0.7515, 0.2532, 0.0865], ["Ga", 0.5003, 0.5027, 0.0848], ["Ga", 0.7537, 0.7473, 0.0881], ["As", 0.1287, 0.3763, 0.0393], ["As", 0.372, 0.1161, 0.0403], ["As", 0.1324, 0.879, 0.0416], ["As", 0.3803, 0.6378, 0.0419], ["As", 0.6299, 0.376, 0.0404], ["As", 0.8768, 0.128, 0.0432], ["As", 0.6298, 0.8694, 0.0459], ["As", 0.8844, 0.6234, 0.0457], ["Ga", 0.0125, 0.2334, 0.9983], ["Ga", 0.229, 0.018, 0.9923], ["Ga", 0.0277, 0.7295, 0.0038], ["Ga", 0.2411, 0.528, 0.001], ["Ga", 0.5178, 0.2261, 0.0013], ["Ga", 0.7283, 0.0195, 0.0061], ["Ga", 0.4937, 0.7795, 0.997], ["Ga", 0.7615, 0.5076, 0.0013], ["O", 0.6015, 0.4911, 0.8035], ["O", 0.4122, 0.4915, 0.5308], ["O", 0.0324, 0.5716, 0.4738], ["O", 0.0914, 0.1427, 0.7005], ["Sc", 0.8966, 0.9977, 0.7863], ["Si", 0.5408, 0.2539, 0.8924], ["O", 0.6517, 0.778, 0.616], ["O", 0.6468, 0.2558, 0.5679], ["O", 0.6795, 0.0087, 0.8687], ["O", 0.2753, 0.9899, 0.7113], ["O", 0.2349, 0.9644, 0.9393], ["O", 0.7521, 0.1153, 0.8018], ["Sc", 0.694, 0.8296, 0.856], ["O", 0.3433, 0.911, 0.7917], ["O", 0.4617, 0.9131, 0.9686], ["O", 0.5718, 0.6087, 0.6669], ["O", 0.6442, 0.0195, 0.6679], ["O", 0.7199, 0.8765, 0.787], ["Si", 0.231, 0.1127, 0.687], ["O", 0.4647, 0.0814, 0.5414], ["O", 0.5286, 0.4705, 0.7263], ["Sc", 0.1896, 0.6185, 0.9145], ["O", 0.92, 0.3765, 0.4714], ["O", 0.1334, 0.7266, 0.7656], ["Si", 0.8594, 0.8681, 0.9365], ["O", 0.4517, 0.948, 0.6295], ["Sc", 0.2868, 0.5041, 0.4933], ["O", 0.5928, 0.601, 0.4544], ["O", 0.0978, 0.5193, 0.7983], ["O", 0.0953, 0.0638, 0.8662], ["Sc", 0.8549, 0.6045, 0.8957], ["Si", 0.54, 0.4004, 0.7702], ["O", 0.1689, 0.2801, 0.7606], ["O", 0.0777, 0.0158, 0.7805], ["Si", 0.2683, 0.8859, 0.9012], ["O", 0.6161, 0.2854, 0.7602], ["Si", 0.2595, 0.5676, 0.6447], ["Si", 0.8503, 0.5637, 0.6149], ["O", 0.885, 0.7029, 0.6166], ["O", 0.2761, 0.1895, 0.4792], ["O", 0.9601, 0.2697, 0.9449], ["O", 0.8071, 0.4104, 0.7257], ["Si", 0.8797, 0.8405, 0.4973], ["O", 0.9592, 0.9537, 0.916], ["Sc", 0.3632, 0.8649, 0.6719], ["O", 0.3117, 0.2242, 0.6946], ["Si", 0.6388, 0.0962, 0.8326], ["Sc", 0.1022, 0.1866, 0.915], ["O", 0.5553, 0.7251, 0.8079], ["O", 0.1205, 0.5896, 0.6452], ["O", 0.0823, 0.2844, 0.8576], ["Sc", 0.5693, 0.9947, 0.9317], ["Sc", 0.0589, 0.6787, 0.5978], ["O", 0.8654, 0.9479, 0.4657], ["Si", 0.6051, 0.6471, 0.6199], ["O", 0.877, 0.4423, 0.8716], ["O", 0.8569, 0.8766, 0.5444], ["O", 0.3301, 0.7557, 0.9115], ["O", 0.8094, 0.0554, 0.7243], ["Si", 0.0548, 0.2509, 0.7326], ["Sc", 0.3035, 0.3717, 0.7301], ["O", 0.4872, 0.1339, 0.9101], ["O", 0.9759, 0.2731, 0.5361], ["O", 0.0219, 0.803, 0.4928], ["Sc", 0.6697, 0.4585, 0.6823], ["Sc", 0.7916, 0.8641, 0.5984], ["O", 0.3831, 0.9078, 0.4557], ["O", 0.8054, 0.7847, 0.9005], ["O", 0.4765, 0.6017, 0.8796], ["O", 0.9134, 0.7995, 0.7561], ["O", 0.7944, 0.7326, 0.4854], ["O", 0.7798, 0.1981, 0.4907], ["Si", 0.0967, 0.6844, 0.4952], ["O", 0.0257, 0.3705, 0.7057], ["O", 0.1119, 0.1221, 0.9771], ["O", 0.4336, 0.3571, 0.891], ["O", 0.973, 0.601, 0.7204], ["O", 0.4049, 0.384, 0.7853], ["O", 0.166, 0.3951, 0.5118], ["Sc", 0.0525, 0.9446, 0.6528], ["O", 0.3556, 0.953, 0.8696], ["Si", 0.4219, 0.5024, 0.5788], ["Si", 0.7656, 0.9699, 0.6877], ["O", 0.6494, 0.3219, 0.6495], ["O", 0.1423, 0.844, 0.879], ["Si", 0.9239, 0.4714, 0.705], ["Sc", 0.009, 0.4544, 0.5264], ["O", 0.7215, 0.6537, 0.7598], ["Sc", 0.1376, 0.173, 0.8162], ["Sc", 0.3242, 0.0997, 0.5886], ["Sc", 0.1601, 0.2149, 0.5281], ["O", 0.6632, 0.0076, 0.5876], ["O", 0.0758, 0.8325, 0.703], ["O", 0.3236, 0.6958, 0.6595], ["O", 0.4776, 0.3883, 0.6013], ["Sc", 0.381, 0.5011, 0.8447], ["O", 0.2474, 0.241, 0.5778], ["O", 0.9182, 0.7784, 0.9675], ["O", 0.8636, 0.4998, 0.6605], ["O", 0.0273, 0.6062, 0.8926], ["O", 0.9492, 0.213, 0.7633], ["O", 0.7458, 0.6505, 0.8416], ["O", 0.5061, 0.16, 0.6213], ["Sc", 0.8212, 0.3491, 0.9177], ["O", 0.0136, 0.1507, 0.4722], ["O", 0.293, 0.5339, 0.5981], ["O", 0.3078, 0.6346, 0.8127], ["O", 0.8651, 0.9511, 0.6519], ["O", 0.8019, 0.5058, 0.9478], ["O", 0.582, 0.2223, 0.8449], ["O", 0.4997, 0.6196, 0.5892], ["O", 0.3274, 0.4772, 0.6752], ["Sc", 0.5085, 0.8559, 0.7739], ["Sc", 0.1913, 0.9093, 0.7582], ["O", 0.7336, 0.839, 0.7078], ["Sc", 0.0578, 0.4585, 0.8536], ["O", 0.9375, 0.5117, 0.5813], ["O", 0.212, 0.0495, 0.6423], ["O", 0.9338, 0.913, 0.8374], ["Sc", 0.349, 0.0403, 0.4988], ["O", 0.5558, 0.8219, 0.8938], ["O", 0.4364, 0.3276, 0.97], ["O", 0.306, 0.1313, 0.8183], ["Si", 0.3482, 0.3612, 0.9339], ["Si", 0.0228, 0.7298, 0.7325], ["O", 0.2407, 0.2738, 0.9266], ["O", 0.1093, 0.6306, 0.5408], ["O", 0.752, 0.9462, 0.9548], ["O", 0.1366, 0.6364, 0.976], ["O", 0.2953, 0.4919, 0.948], ["O", 0.5201, 0.6734, 0.9555], ["O", 0.0869, 0.8445, 0.6111], ["O", 0.62, 0.1153, 0.9806], ["O", 0.2684, 0.5513, 0.7414], ["Si", 0.9176, 0.2425, 0.4917], ["Si", 0.4769, 0.7107, 0.9103], ["O", 0.5875, 0.0927, 0.463], ["O", 0.3687, 0.4159, 0.4483], ["O", 0.231, 0.6907, 0.4766], ["Sc", 0.423, 0.6115, 0.7059], ["Sc", 0.7726, 0.2236, 0.7508], ["Si", 0.5701, 0.0287, 0.6249], ["Si", 0.3767, 0.0139, 0.8259], ["Si", 0.2035, 0.6008, 0.7824], ["Sc", 0.6325, 0.1173, 0.5336], ["O", 0.4449, 0.7938, 0.7214], ["O", 0.6581, 0.3001, 0.9144], ["O", 0.709, 0.5476, 0.6101], ["O", 0.2297, 0.0391, 0.5404], ["Si", 0.5747, 0.2864, 0.6088], ["O", 0.227, 0.4951, 0.8731], ["Si", 0.7695, 0.7867, 0.7523], ["Si", 0.0301, 0.9384, 0.873], ["Si", 0.6566, 0.6226, 0.8048], ["O", 0.5212, 0.0198, 0.812]]}, "definitions": "The barrier for holes is the channel's valence edge less the insulator's, and that for electrons is the insulator's conduction edge less the channel's. By our own rule, the glass's valence edge passes over one filled level for every 20 anions, which in oxides usually puts it 0.2 to 0.7 eV under the highest, and with nitrogen can put it further. Its conduction edge passes over up to as many empty levels that are spread over fewer than ten atoms.", "run_times": ["r²SCAN and HSE06 on the channel's crystal in our DFT code (8 atoms): 46 s on 16 vCPUs (Intel Xeon).", "melt, quench and vibrations of the glass with PET-MAD, 6 runs (110 atoms): 1,724 to 2,504 s each on 4 vCPUs (AMD EPYC).", "r²SCAN relaxation of the glass in our DFT code, 6 runs (110 atoms): 144 to 370 s each on 16 vCPUs (AMD EPYC, Intel Xeon).", "levels of the glass in our DFT code, once with HSE06 and twice with dielectric-dependent PBE0, 6 runs (110 atoms): 204 to 1,012 s each on 16 vCPUs (AMD EPYC).", "melt and quench of the insulator on the channel with PET-MAD, 10 runs (243 atoms): 618 to 1,673 s each on 16 vCPUs (AMD EPYC, Intel Xeon).", "r²SCAN relaxation of the stack in our DFT code, 10 runs (243 atoms): 191 to 976 s each on 16 vCPUs (AMD EPYC, Intel Xeon)."]}